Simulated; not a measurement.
{"formula": "Au12Zn3Al", "space_group": "P4/mmm", "property": "Bader charges", "method": {"name": "r²SCAN, with Bader's analysis of the density", "program": "our DFT code", "known_error": "In our tests on over 100 crystals, our DFT code's and VASP's mean charges of an element differed by 0.01 e in the median, and by about 0.3 e at most, in perchlorates, where our DFT code's match a calculation with all the electrons."}, "notes": ["Sites are numbered by element in the order of the structure's list, and are given only where an element's atoms differ by 0.05 e or more.", "A Bader charge is not an oxidation state: in a salt it's usually smaller, and in an alloy it also counts how the atoms share the space.", "Our own script averages the atoms' charges, and gives any maximum of the density on a bond between two like atoms of a non-metal or metalloid to those atoms.", "Electrons between the atoms, as in an electride, count as an atom's unless the density has a maximum there.", "The values leave out spin–orbit coupling."], "values": {"mean_charges_e": {"Au": -0.31, "Zn": 0.69, "Al": 1.68}, "charges_of_unlike_sites_e": {"Au1": -0.22, "Au2": -0.5, "Au3": -0.23, "Au4": -0.24, "Au5": -0.4}, "mean_basin_volumes_Å3": {"Au": 18.7, "Zn": 11.7, "Al": 8.2}}, "structure": {"cell": {"a": 4.08, "c": 16.05}, "sites": [["Au", "1a", 0, 0, 0], ["Au", "1b", 0, 0, 0.5], ["Au", "2g", 0, 0, 0.2497], ["Au", "4i", 0, 0.5, 0.1247], ["Au", "4i", 0, 0.5, 0.3756], ["Zn", "1c", 0.5, 0.5, 0], ["Zn", "2h", 0.5, 0.5, 0.2491], ["Al", "1d", 0.5, 0.5, 0.5]], "relaxed_in": "r²SCAN", "starting_structure": "a calculated one from the Alexandria database"}, "ground_state": {"method": "r²SCAN", "program": "our DFT code", "energy_above_hull_meV_per_atom": 43, "magnetic_order": "none"}, "run_times": {"this_property": ["Our DFT code, r²SCAN single point with Bader charges (16 atoms, 768 k-points): 37 s on 16 vCPUs (Intel Xeon)."]}}